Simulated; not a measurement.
{"property": "how strain changes a point defect's energies", "host": "zinc-blende GaSb", "formula": "GaSb", "defect": "Be on a site of Ga paired with Te on a site of Sb", "symbol": "Be_Ga–Te_Sb", "method": "Plane-wave PAW DFT, in a supercell of 256 sites with one k-point away from Γ, Gaussian smearing of 0.01 eV and no symmetry, at 0 K and without vibrations, dispersion or spin–orbit coupling. Each charge starts from its own lowest site, structure and spin, which a search of many sites, rebonded shapes and random moves had found in r²SCAN and HSE06, without strain and with an older build. HSE06 relaxed the atoms to 0.005 eV/Å without strain, and to 0.01 at each strain of the series. DD-r²SCAN and r²SCAN each moved the atoms again, without strain. Each method has its own lattice and elastic constants, and its cutoff's middle is 390 eV in HSE06, 450 eV in DD-r²SCAN and 450 eV in r²SCAN. DD-r²SCAN is a dielectric-dependent global hybrid on r²SCAN, whose 6.5% of exact exchange is the inverse of r²SCAN's optical permittivity. Each relaxed cell was searched for lower electronic states. A strained one starts from the unstrained structure and magnetic order, so another form may come lower under strain. Dipoles come from the stress less the perfect supercell's, averaged over the defect's own symmetry.", "known_error": "Against measurements, and as a share of their mean size, HSE06 missed the volumes of 12 dopants in Si, Ge, GaAs and diamond by 20% on average, the pressure shifts of 16 levels in Si, Ge, GaAs and InP by 19%, and the traceless dipoles of 6 defects in Si and diamond by 26%, with every clear sign right. Most of those levels' shifts are largely the band's own. No other host was checked, and so no oxide or nitride.", "definitions": "Strain and stress are positive in tension. The conventional cell's a lies along x and its b in the plane of x and y, and tensors are listed as xx, yy, zz, yz, xz and xy. The elastic dipole is minus the formation energy's slope in the strain, with the atoms' chemical potentials fixed. The relaxation volume is that energy's slope in the pressure, where 1 Å³ is 6.24 meV/GPa. It's the crystal's change of volume at a fixed number of sites. An atom's listed neighbours are only its nearest, and may leave out bonds that are over about a tenth longer. Under biaxial strain the crystal is a film on the named plane with a free face, and under uniaxial stress a bar along the named direction with free sides, both by linear elasticity. Slopes are for the printed orientation under each equivalent plane or direction. The series takes at each sign the one that lowers the energy most, as if the defect could turn.", "notes": [], "host_crystal": {"space_group": "F-43m", "a_b_c_Å": {"HSE06": [6.141, 6.141, 6.141], "DD-r²SCAN": [6.122, 6.122, 6.122], "r²SCAN": [6.132, 6.132, 6.132]}, "volume_per_atom_Å3": {"HSE06": 28.94, "DD-r²SCAN": 28.68, "r²SCAN": 28.82}, "bulk_modulus_GPa": {"HSE06": 54, "DD-r²SCAN": 55, "r²SCAN": 54}, "elastic_constants_in_HSE06_GPa": {"C11": 87, "C12": 37, "C44": 44}, "band_gap_eV": {"HSE06": 0.73, "DD-r²SCAN": 0.73, "r²SCAN": 0.42}, "gap_under_pressure_meV_per_GPa": {"HSE06": 153.1, "DD-r²SCAN": 145.1, "r²SCAN": 141.1}}, "states": [{"charge": 0, "net_spin_μB": 0, "structure_in_HSE06": {"point_group_within_0.04_Å": "3m", "in_words": "One Be has 3 Sb at 2.47 to 2.48 Å and 1 Te at 2.56 Å, and lies on a site of Ga, which in the perfect crystal has 4 neighbours at a mean 2.66 Å. One Te has 1 Be at 2.56 Å and 3 Ga at 2.75 to 2.76 Å, and lies on a site of Sb, which in the perfect crystal has 4 neighbours at a mean 2.66 Å.", "nearest_atoms_Å": ["Be 0.74 0.74 0.74", "Te -0.74 -0.74 -0.74", "Sb -0.70 2.16 2.16", "Sb 2.16 2.16 -0.71", "Sb 2.16 -0.71 2.16", "Ga -2.37 0.77 -2.37", "Ga 0.77 -2.37 -2.37", "Ga -2.37 -2.37 0.77"]}, "Bader_charges_and_volumes_in_HSE06": "Be +1.45 e and 3.8 Å³; Te -0.77 e and 41.6 Å³; the perfect host's Ga +0.44 e and 20.6 Å³; the perfect host's Sb -0.44 e and 37.3 Å³", "elastic_dipole_eV": {"HSE06": [-4.2, -4.2, -4.2, 0.0, 0.0, 0.0], "DD-r²SCAN": [-3.9, -3.9, -3.9, 0.0, 0.0, 0.0], "r²SCAN": [-3.8, -3.8, -3.8, 0.0, 0.0, 0.0]}, "relaxation_volume_Å3": {"HSE06": -12.5, "DD-r²SCAN": -11.3, "r²SCAN": -11.5}, "slopes_of_the_formation_energy": {"meV_per_%_of_biaxial_strain": {"(0 0 1), (0 1 0), (1 0 0)": {"HSE06": 49, "DD-r²SCAN": 45, "r²SCAN": 44}}, "meV_per_%_of_strain_under_uniaxial_stress": {"[1 1 0], [1 -1 0], [1 0 -1], [0 1 1], [0 1 -1], [1 0 1]": {"HSE06": 24, "DD-r²SCAN": 22, "r²SCAN": 21}}}}], "agreement_of_the_methods": "Each of the defect's volumes and slopes has 3 methods. Of the 3 that aren't close to zero, they agree on every sign, and their range is a median 9% of the largest size.", "series_in_HSE06": {"hydrostatic_pressure": {"volume_change_%": [-1.5, 0.0, 1.5], "pressure_GPa": [0.83, 0.0, -0.77], "band_gap_eV": [0.858, 0.734, 0.612], "charge_0": {"change_in_formation_energy_meV": [-65, 0, 61], "mean_distance_from_Be_to_its_3_nearest_Sb_Å": [2.46, 2.475, 2.489], "mean_distance_from_Te_to_its_1_nearest_Be_Å": [2.538, 2.557, 2.578]}}, "biaxial_strain_on_(0 0 1)_unless_another_is_named": {"strain_%": [-2.0, -1.0, 0.0, 1.0, 2.0], "stress_GPa": [-2.0, -0.96, 0.0, 0.9, 1.73], "volume_change_per_unit_strain": 1.16, "band_gap_eV": [0.836, 0.788, 0.734, 0.565, 0.399], "charge_0": {"change_in_formation_energy_meV": [-105, -50, 0, 47, 90], "mean_distance_from_Be_to_its_3_nearest_Sb_Å": [2.453, 2.463, 2.475, 2.486, 2.497], "mean_distance_from_Te_to_its_1_nearest_Be_Å": [2.527, 2.542, 2.557, 2.573, 2.589]}}, "uniaxial_stress_along_[1 1 0]_unless_another_is_named": {"strain_%": [-1.0, 0.0, 1.0], "stress_GPa": [-0.93, 0.0, 0.88], "volume_change_per_unit_strain": 0.56, "band_gap_eV": [0.717, 0.734, 0.653], "charge_0": {"change_in_formation_energy_meV": [-24, 0, 22], "mean_distance_from_Be_to_its_3_nearest_Sb_Å": [2.472, 2.475, 2.477], "mean_distance_from_Te_to_its_1_nearest_Be_Å": [2.541, 2.557, 2.575]}}}, "run_times": ["HSE06 relaxation and search for lower states of the perfect supercell, in the DFT code (256 atoms): 101 s on one H100.", "HSE06 relaxation and search for lower states, in the DFT code (256 atoms): 105 s on one H100.", "HSE06 relaxations and searches for lower states under strain of the perfect supercell, in the DFT code, 3 runs (256 atoms): 193 to 376 s each on one H100.", "HSE06 relaxations and searches for lower states under strain, in the DFT code (256 atoms): 791 s on one H100.", "DD-r²SCAN relaxation and search for lower states of the perfect supercell, in the DFT code (256 atoms): 137 s on one H100.", "DD-r²SCAN relaxation and search for lower states, in the DFT code (256 atoms): 140 s on one H100.", "r²SCAN relaxation and search for lower states of the perfect supercell, in the DFT code (256 atoms): 336 s on 32 vCPUs (Intel Xeon).", "r²SCAN relaxation and search for lower states, in the DFT code (256 atoms): 814 s on 32 vCPUs (Intel Xeon Platinum 8488C)."]}